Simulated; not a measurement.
{"formula": "GaBF4", "space_group": "I-42m", "property": "elastic stiffness", "method": {"name": "r²SCAN, from the stresses under small strains with the atoms relaxed, at 0 K", "program": "dft", "known_error": "In our tests of r²SCAN on semiconductors and insulators without moments, the bulk modulus was typically 6% from the measured one (167 crystals), and the shear modulus 4%, mostly too high (57)."}, "notes": ["The remaining notes are on the crystal's structure and ground state.", "The gap of a halide in r²SCAN is typically 25 to 35% too narrow, by our tests."], "caution": "Some of these results are doubtful; see the notes after them.", "structure": {"cell": {"a": 5.218, "c": 6.757}, "sites": [["Ga", "2a", 0, 0, 0], ["B", "2b", 0, 0, 0.5], ["F", "8i", 0.1544, 0.1544, 0.3787]], "relaxed_in": "r²SCAN", "starting_structure": "a calculated one, made by putting other elements into a structure from the Materials Project or the Crystallography Open Database and relaxing it with the learned potential PET-OMat"}, "values": {"bulk_modulus_GPa": null, "shear_modulus_GPa": null, "young_modulus_GPa": null, "poisson_ratio": null, "elastically_stable": null, "elastic_constants_GPa": null, "density_g_per_cm3": 2.83}, "ground_state": {"method": "r²SCAN", "program": "dft", "energy_above_hull_meV_per_atom": 29, "magnetic_order": "none"}, "notes_on_the_results": {"notes": ["A strain of about 1% moves atoms by up to 0.35 Å, and that cell ends about 3 meV per atom below the relaxed crystal. So the crystal is unstable, or only a small barrier keeps it from a lower structure, and there are no reliable elastic constants. Atoms of the site F move furthest, one of them roughly along [10−1], under the strain ε₂ = −1%, ε₅ = +1.5% (x along a and y in the plane of a and b).", "A linear fit to the stresses all the same gives, in GPa, C₁₁ = 12.4, C₁₂ = 15.7, C₁₃ = 10.9, C₃₃ = 41.2, C₄₄ = −33.0, C₆₆ = 11.2 (atoms relaxed under strains of about 1%, x along a and y in the plane of a and b). By those the crystal would be mechanically unstable, but such a fit can't show that it is. These numbers may be far off, and don't count as results.", "That fit includes the lower structure's stress, so its numbers aren't this crystal's.", "The remaining notes are on the crystal's structure and ground state.", "Another structure of this formula, one built by analogy with a form of InBF₄, in space group Pnma, lies 18 meV per atom below the crystal."]}, "run_times": {"this_property": ["r²SCAN relaxation in a fixed cell for the elastic constants, 4 runs (6 atoms, 192 k-points): from 13 s (5 steps) to 25 s (9 steps) on 4 vCPUs (AMD EPYC), summing to 78 s."]}}